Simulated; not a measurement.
{"formula": "Cd2SnSiP4", "space_group": "I-4", "property": "point defect", "of": {"defect": "Cd vacancy", "site": ["Cd", "2c", 0, 0.5, 0.25]}, "method": {"name": "DD-RSH-CAM supercell at one k-point, with the atoms held where r²SCAN left them after a search in PBEsol, and corrected for its size", "program": "VASP 6.6.1, with our DFT code for the band gap and the permittivities, and pydefect 0.10.1 for the correction", "known_error": "This sort of defect wasn't checked systematically, but donors' levels deeper than 0.1 eV were 0.4 eV from measured ones on average, and anion vacancies' 0.2 eV."}, "notes": ["At a charge of 0 or above, the vacancy's holes can bond the anions around it in many ways. So further starting structures brought those anions together, or moved one towards the empty site. The most promising new structures, if any, were also relaxed in r²SCAN, and count where it finds them clearly lower. A still lower one isn't ruled out.", "The remaining notes are on the crystal's structure and ground state.", "The gap in r²SCAN is typically 20 to 30% too narrow, by our tests."], "caution": "Some of these results are doubtful; see the notes after them.", "values": {"host_band_gap_eV": 1.97, "stable_charges": null, "transition_levels": [{"charges": "+2/-1", "above_valence_band_eV": null, "below_conduction_band_eV": null}, {"charges": "-1/-2", "above_valence_band_eV": 0.73, "below_conduction_band_eV": 1.25}]}, "structure": {"cell": {"a": 5.81, "c": 11.054}, "sites": [["Cd", "2a", 0, 0, 0], ["Cd", "2c", 0, 0.5, 0.25], ["Sn", "2b", 0, 0, 0.5], ["Si", "2d", 0, 0.5, 0.75], ["P", "8g", 0.2231, 0.2709, 0.6338]], "relaxed_in": "r²SCAN", "starting_structure": "a calculated one, made by putting other elements into a structure from the Materials Project or the Crystallography Open Database and relaxing it with the learned potential PET-OMat"}, "ground_state": {"method": "r²SCAN", "program": "our DFT code", "energy_above_hull_meV_per_atom": 4, "magnetic_order": "none"}, "notes_on_the_results": {"notes": ["Charges from +4 to −2 were calculated, in a supercell of 48 atoms whose images lie 10.7 Å apart. There, at one mean-value k-point, away from Γ, VASP relaxed 26 defect structures with PBEsol, and then, with r²SCAN, the best at each charge that the defect held. A relaxation stops, often at its first step in the second functional, once it is predicted to gain under 4 meV more in the first or 8 meV in the second, and that gain is counted. One that runs out of steps may have up to 50 meV left. The size correction (after Kumagai and Oba) uses a static permittivity of 12.7 to 13.0 by axis. Of two sites it is on the one that is lowest at a charge of −2, by 0.09 eV in PBEsol. Its other charges were started only there, and on another site its levels may differ.", "VASP then ran DD-RSH-CAM on five of the defect's structures and on the perfect cell, with the atoms held. Those are the states that were stable in r²SCAN or might become so, and the hybrid hasn't tested any other charge. The valence-band top is the perfect cell's highest level, moved by r²SCAN's step from its k-point to the true top, and the gap of 2.0 eV is DD-RSH-CAM's by our DFT code. These values leave out spin–orbit coupling, which hardly changes the ground state's gap. DD-RSH-CAM's share of exact exchange falls from 100% at short range to 10% at long range, which is the inverse of the crystal's electronic permittivity, and is half way between at 0.4 Å.", "As the Fermi level rises through the gap, the defect's charge seems to go from +2 to −1, then −2. (+2/−1) isn't settled: at a charge of 0, a further hole may well be held like the one before it, but this method can't show by how much. Whatever that state's energy, the charges +1 and −1 cross 0.46 eV above the valence-band top and 1.51 eV below the conduction-band bottom, so the acceptor level is at least that deep. The charge of +2 may not be stable at all, since the state at a charge of 0 may lie lower. (−1/−2) lies 0.73 eV above the valence-band top and 1.25 eV below the conduction-band bottom.", "Counting from the valence-band top, the study from r²SCAN's energies, in HSE06's gap of 2.0 eV, has (+2/−1) unsettled at 0.49 eV; (−1/−2) at 0.69 eV. That puts (−1/−2) 1.26 eV below HSE06's conduction-band bottom. That study's energy at a charge of −1 isn't plain r²SCAN's, whose self-interaction tends to spread a carrier. The trapped hole's energy is taken from its orbital, as calculated in the same structure without that carrier. Not all of that study's levels are settled.", "At a charge of −2, its 4 nearest P (at first 2.59 Å away) move about 0.2 Å inwards. At a charge of −1, with one unpaired electron and 52% of the atoms' spin on one P, its 4 nearest P (at first 2.59 Å away) move by up to 0.2 Å inwards. At a charge of +2, one P atom nearby moves 2.7 Å, into the empty site, and then has 3 P at 2.24 to 2.38 Å.", "With self-interaction taken out, the study in r²SCAN traps a hole 0.69 eV from the valence-band top, at a charge of −1. Methods can differ by half an eV or more on such a carrier, even on one structure.", "These further numbers aren't settled. By DD-RSH-CAM's own states, at +2, +1, −1 and −2, (+2/−1) lies 0.60 eV above the valence-band top.", "At a charge of +2 it has in effect become P on Cd's site beside a vacancy of P. No barrier to that change was calculated, so a plain vacancy may persist, with other levels. Only the nearest neighbours are listed, so longer bonds may be left out.", "The study in r²SCAN has these doubts, which the hybrid hasn't tested. With the Fermi level at the valence-band top, Sn on Cd's site and a distant vacancy of Sn together cost 1.7 eV less, so there this vacancy may turn into such a pair."]}, "run_times": {"this_property": ["Our DFT code, r²SCAN DFPT permittivity and Born charges with their ground state (8 atoms, 75 k-points, 7×7×7 k-mesh for the density and further k-points of its own for the field's response): 35 s on 16 vCPUs (AMD EPYC).", "Our DFT code, RPA@r²SCAN dielectric matrix at one q-point with its ground state (8 atoms, 4 k-points, 778 empty bands, 150 eV screening cutoff): 14 s on 16 vCPUs (AMD EPYC).", "Our DFT code, DD-RSH-CAM single point (8 atoms, 4×4×4 k-mesh): 31 s on 16 vCPUs (AMD EPYC).", "Our DFT code, DD-RSH-CAM's screened stand-in single point with band energies (8 atoms, 4×4×4 k-mesh, bands at 2 k-points): 54 s on 16 vCPUs (AMD EPYC).", "Our DFT code, r²SCAN single point (8 atoms, 4×4×4 k-mesh): 9 s on 4 vCPUs (AMD EPYC).", "Our DFT code, HSE06 single point with band energies (8 atoms, 4×4×4 k-mesh, bands at 2 k-points): 47 s on 16 vCPUs (AMD EPYC).", "Our DFT code, r²SCAN single point with band energies (8 atoms, 5×5×5 k-mesh, bands at 4 k-points): 9 s on 4 vCPUs (AMD EPYC).", "Our DFT code, r²SCAN DFPT Γ-point phonons, permittivity and Born charges with their ground state (8 atoms, 75 k-points, 7×7×7 k-mesh for the density and further k-points of its own for the field's response): 45 s on 16 vCPUs (AMD EPYC).", "pydefect, finite-size charge corrections, 35 runs: 2 to 4 s each on 4 vCPUs (AMD EPYC), summing to 1.7 min.", "Its runs, timed or not, include those on the perfect crystal, and the semilocal search for the defect's structures."]}}